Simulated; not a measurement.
{"formula": "PtGe2", "space_group": "Pnnm", "property": "plasma frequency and Fermi velocity", "method": {"name": "r²SCAN", "program": "The DFT code and BoltzTraP2 26.3.1", "known_error": "In our tests on 28 metals, its plasma frequencies missed the measured ones by 13% in the median and were mostly too high, most of all in the magnets Fe and FeSn, at 1.7 and 2.6 times the measured."}, "notes": ["BoltzTraP2 interpolated the bands from 2112 irreducible k-points. The sums over the Fermi surface are at 300 K, without spin–orbit coupling. The plasma frequency is Drude's, unscreened. All electrons are taken to have one mean free path λ, which isn't calculated. Correlations that make electrons heavier are left out."], "caution": "The crystal's structure or ground state is in some doubt; see the notes after the results.", "values": {"plasma_frequency_eV": 4.34, "rms_fermi_velocity_1e5_m_per_s": 6.16, "resistivity_times_mean_free_path_1e-16_ohm_m2": 17.1, "lowest_plasma_frequency_eV": 3.87, "highest_plasma_frequency_eV": 5.14, "resistivity_times_mean_free_path_along_best_axis_1e-16_ohm_m2": 13.7, "resistivity_times_mean_free_path_along_worst_axis_1e-16_ohm_m2": 19.8}, "structure": {"cell": {"a": 5.768, "b": 6.227, "c": 2.958}, "sites": [["Pt", "2a", 0, 0, 0], ["Ge", "4g", 0.1679, 0.3731, 0]], "relaxed_in": "r²SCAN", "starting_structure": "a measured one from the Crystallography Open Database"}, "ground_state": {"method": "r²SCAN", "program": "dft", "energy_above_hull_meV_per_atom": 16, "magnetic_order": "none"}, "notes_on_the_results": {"notes": ["The plasma frequency is 5.14 eV along b, 3.89 along a and 3.87 along c, with a root mean square of 4.34.", "The resistivity times λ is 13.7 × 10⁻¹⁶ Ω m² along b, 19.1 along c and 19.8 along a, with a harmonic mean of 17.1.", "The remaining notes are on the crystal's structure and ground state.", "Learned potentials relaxed some other structures of this formula and put them higher, and DFT didn't calculate them, so one may still be lower."]}, "run_times": {"this_property": ["r²SCAN single point with band energies (6 atoms, 400 k-points, bands at 126 k-points): 12 s on 4 vCPUs (AMD EPYC).", "r²SCAN single point with band energies, 6 runs (6 atoms, 400 k-points): from 5 s (bands at 320 k-points) to 42 s (bands at 2,112 k-points) on 16 vCPUs, summing to 79 s.", "BoltzTraP2, band interpolation and Boltzmann transport, 4 runs (6 atoms, 4 bands): from 9 s (126 irreducible k-points) to 29 s (2,112 irreducible k-points) on 4 vCPUs (AMD EPYC), summing to 59 s.", "Together these used 26 vCPU-minutes."]}}